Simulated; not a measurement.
{"formula": "LaSiO3F", "space_group": "P-62c", "property": "second-order optical susceptibility", "method": {"name": "r²SCAN perturbation theory to third order, for the electrons at low frequency with the ions held", "program": "The DFT code, with our own scripts for the figures over directions", "known_error": "In our tests on 17 crystals with gaps over 1.5 eV in r²SCAN, a main entry was typically 15% from the one measured with infrared light and at worst 3 times it, in NaNO₂, and small entries were far rougher."}, "notes": ["The response has local fields but no excitons, and keeps r²SCAN's own gap, which is about 5.5 eV on its k-mesh, though a mesh can miss the band edges.", "d is half of χ⁽²⁾, in Voigt's notation with x along a and z along c. Symmetry, and Kleinman's at low frequency, gives the entries that aren't listed, and all change sign in the inverted crystal.", "A powder's d is Kurtz and Perry's root mean square over orientations, which ignores phase matching. The largest d is a size, without its sign.", "Miller's ratio is the powder's d over the cube of the mean linear susceptibility.", "The remaining notes are on the crystal's structure and ground state.", "The gap in r²SCAN is typically 20 to 30% too narrow, by our tests."], "structure": {"cell": {"a": 7.082, "c": 10.892}, "sites": [["La", "6g", 0.3558, 0, 0], ["Si", "6h", 0.0468, 0.7751, 0.25], ["O", "6h", 0.2351, 0.0414, 0.25], ["O", "12i", 0.0772, 0.6815, 0.1232], ["F", "2a", 0, 0, 0], ["F", "4f", "1/3", "2/3", 0.5749]], "relaxed_in": "r²SCAN", "starting_structure": "a measured one from the Crystallography Open Database"}, "values": {"powder_d_pm_per_V": 0.84, "largest_d_with_pump_and_harmonic_polarised_alike_pm_per_V": 1.22, "light_polarised_for_that_d": "along a", "d_pm_per_V": {"d11": 1.22}, "refractive_indices_for_light_polarised": {"across c": 1.765, "along c": 1.764}, "miller_ratio_pm_per_V": 0.089}, "ground_state": {"method": "r²SCAN", "program": "dft", "energy_above_hull_meV_per_atom": 0, "magnetic_order": "none"}, "run_times": {"this_property": ["r²SCAN DFPT Raman tensors and χ⁽²⁾ with their ground state (36 atoms, 18 k-points, further k-points of its own for the field's response): 84 s on 16 vCPUs (AMD EPYC)."]}}